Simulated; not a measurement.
{"formula": "Nb12NiIn3", "space_group": "Pmmm", "property": "relaxed structure and formation energy", "method": {"name": "r²SCAN", "program": "dft", "known_error": "On magnetic metals in our tests, it missed measured formation enthalpies by 0.08 eV per atom and volumes by 2% on average. Its competing phases and elements may have used any of our builds. Put on one zero, their energies agreed within 0.13 meV per atom in nine of ten, but about one magnetic run in fifty ended in another state."}, "notes": ["A learned potential took the relaxation's first steps, and DFT finished it. No distortion of lower symmetry was looked for, except any that an order of spins or orbitals brings, so the crystal may be unstable against one.", "The hull is built from a list of measured and predicted phases of these elements, in the same method. Most of those were relaxed by a learned potential and then loosely by DFT, which in a few left the potential's cell as it was.", "In our tests the cohesive energies of 22 transition metals missed by 0.4 eV per atom on average, and a compound carries its elements' errors in proportion.", "The states at the Fermi level are averaged over about 0.1 eV.", "A label such as Nb1 counts that element's sites, in the structure's order.", "The formation energy is relative to bcc Nb, ferromagnetic fcc Ni and tetragonal In.", "Our list of phases has no other structure of this formula, so none was compared."], "caution": "Some of these results are doubtful; see the notes after them.", "values": {"formation_energy_eV_per_atom": -0.041, "energy_above_hull_meV_per_atom": 55, "cohesive_energy_eV_per_atom": 5.61, "band_gap_eV": 0.0, "states_at_fermi_level_per_eV_per_atom": 1.1, "unenhanced_sommerfeld_coefficient_mJ_per_K2_per_mol_of_atoms": 2.59, "density_g_per_cm3": 8.7, "volume_Å3_per_atom": 18.1, "magnetic_order": "antiferromagnetic", "kind_of_order_is_decided_in_this_method": false, "net_moment_μB_per_formula_unit": 0.0, "dimensions_of_bonding": 3, "is_polar": false, "nearest_neighbours_Å": {"Nb–Nb": 2.44, "Nb–Ni": 2.83, "Nb–In": 2.91}, "neighbours": {"Nb1 and Nb3": "10 Nb (2 at 2.44 to 2.73 and 8 at 3.12 to 3.20 Å), 2 Ni at 2.89 to 2.91 Å and 2 In at 2.97 to 2.98 Å", "Nb2": "10 Nb (2 at 2.55 to 2.69 and 8 at 3.22 to 3.35 Å) and 4 In (2 at 2.93 and 2 at 2.95 Å)", "Nb4": "10 Nb (1 at 2.68, 1 at 2.75 and 8 at 3.22 Å) and 4 In (2 at 2.91 and 2 at 2.96 Å)", "Nb5": "10 Nb (2 at 2.56 to 2.69 and 8 at 3.12 to 3.35 Å), 1 Ni at 2.83 Å and 3 In (2 at 2.95 and 1 at 3.03 Å)", "Ni": "12 Nb (4 at 2.83, 4 at 2.89 and 4 at 2.91 Å) [distorted icosahedron]", "In1": "12 Nb (4 at 2.95, 4 at 2.96 and 4 at 3.03 Å) [icosahedron]", "In2": "12 Nb at 2.91 to 2.98 Å [icosahedron]"}, "lowest_mixture_of_other_formulas": [{"formula": "Nb3In", "space_group": "P4/mmm", "share_of_atoms": 0.75, "formation_energy_eV_per_atom": -0.085, "structure_is_from": "Alexandria"}, {"formula": "Nb2Ni", "space_group": "I4/mcm", "share_of_atoms": 0.188, "formation_energy_eV_per_atom": -0.169, "structure_is_by_analogy": true}, {"formula": "Nb", "share_of_atoms": 0.062}], "energy_above_that_mixture_meV_per_atom": 55}, "structure": {"cell": {"a": 5.241, "b": 5.241, "c": 10.546}, "sites": [["Nb", "2m", 0, 0.26, 0], ["Nb", "2n", 0, 0.2431, 0.5], ["Nb", "2s", 0.5, 0, 0.1157], ["Nb", "2s", 0.5, 0, 0.3696], ["Nb", "4x", 0.2562, 0.5, 0.2389], ["Ni", "1f", 0.5, 0.5, 0], ["In", "1h", 0.5, 0.5, 0.5], ["In", "2q", 0, 0, 0.2499]], "relaxed_in": "r²SCAN", "before_relaxation": {"source": "a guess, made by putting other elements into a known structure and scaling its cell", "space_group": "Pmmm", "cell": {"a": 5.257, "b": 5.276, "c": 10.539}, "sites": [["Nb", "2m", 0, 0.252, 0], ["Nb", "2n", 0, 0.2467, 0.5], ["Nb", "2s", 0.5, 0, 0.1219], ["Nb", "2s", 0.5, 0, 0.3715], ["Nb", "4x", 0.25, 0.5, 0.249], ["Ni", "1f", 0.5, 0.5, 0], ["In", "1h", 0.5, 0.5, 0.5], ["In", "2q", 0, 0, 0.2524]]}}, "notes_on_the_results": {"notes": ["The magnetic order is undecided, since the lowest states are too close to rank with confidence. DFT often gives a metal weak moments that the real one lacks, so this one's may not be real."]}, "run_times": {"relaxation_and_ground_state": ["The learned potential PET-OMat, first guess at the structure, which DFT may not use (16 atoms): 9 s on 4 vCPUs (Intel Xeon).", "r²SCAN single point, 2 runs (16 atoms): 24 s (144 k-points, light settings) and 42 s (36 k-points, spin-polarised) on 4 vCPUs (Intel Xeon).", "r²SCAN single point, 11 runs (spin-polarised): from 10 s (16 atoms, 150 k-points, light settings) to 66 s (64 atoms, 40 k-points, light settings) on 16 vCPUs, summing to 6.4 min.", "r²SCAN relaxation (16 atoms, 144 k-points, spin-polarised, 5 steps): 31 s on 16 vCPUs (AMD EPYC).", "r²SCAN single point, 4 runs (32 atoms, spin-polarised, light settings): from 37 s (75 k-points) to 2.1 min (64 k-points) on 16 vCPUs, summing to 5.8 min.", "r²SCAN single point with band energies (32 atoms, 160 k-points, bands at 108 k-points, spin-polarised): 1.8 min on 16 vCPUs (AMD EPYC).", "Together these used 3.9 vCPU-hours."]}}